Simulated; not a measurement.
{"material": "amorphous Sn₀.₆Si₀.₄O₂ on 4H-SiC", "family": "amorphous insulators on GaN and silicon carbide", "design": {"channel": "4H-SiC", "host": "Sn", "guest": "Si", "share": 0.4, "nitrogen": 0}, "what": "one periodic stack of amorphous Sn₀.₆Si₀.₄O₂ and 4H-SiC(0001), with two interfaces", "formula": "Sn21C120H24O82Si134", "method": "Quenched from the melt with the learned potential PET-MAD, and partly relaxed in r²SCAN with the channel's inner planes held. The barriers use this stack's line-up, HSE06 edges for the channel, and dielectric-dependent PBE0 edges for the vibrating glass. The channel is two mirrored halves, whose backs are capped with hydrogen and face each other across a gap.", "check_against_measurements": {"summary": "Barriers for holes were compared with 18 photoemission values from three groups, mostly of simple oxides on GaN. A change of insulator within one group's values was 0.63 eV off, against 1.03 eV for predicting no change, but among the metal oxides alone it was hardly better than predicting no change. Barriers for electrons failed the same check (1.6 eV off, no better than no change), and oxynitrides, the interface's own dipole and the other properties are unchecked.", "properties": {"barrier for holes": {"bar": "missed, with an error in a change of 0.63 eV, where 0.5 was allowed and predicting no change gives 1.03", "least_change_taken_as_resolved": "0.65 eV"}}, "failed": {"barrier for electrons": "an error in a change of 1.63 eV, against a bar of 0.50 and 1.60 for predicting no change"}}, "known_limit": "Against 12 measured cases on GaN and SiC, ten of this method's conduction edges were within about 0.8 eV, as often high as low. MgO's was about 3 eV too low, and that of an oxide of Al and Ti 1.5 eV too high. So a change in the barrier for electrons between insulators was no better than predicting none.", "caveats": ["By our own rule, a cell is partly crystallised if its cations' strongest Bragg peak is over half a perfect crystal's. Glassy ones have 0.15 to 0.4 of it, and some lie between.", "The hybrid's gaps of these glasses can miss those of real films by about 2 eV either way. Silica's is 9.9 eV against a measured 8.9 (Afanas'ev and Stesmans, 2000), and MgO's barriers on GaN are 2.3 eV for holes and 0.1 for electrons, against a measured 1.2 and 2.8 (Supardan and colleagues, 2019)."], "quench_ps": 13.8, "partly_crystallised": false, "strongest_bragg_peak_of_the_cations": 0.33, "barriers_ev": {"electrons": null, "holes": null}, "r2scan_gap_at_one_k_point_ev": 0.002, "largest_force_left_ev_angstrom": 0.051, "structure_from_learned_potential": {"lattice_angstrom": [[9.228, 5.328, 0.0], [-9.228, 5.328, 0.0], [0.0, 0.0, 47.696]], "sites_fractional": [["Si", 0.0013, 0.5024, 0.5752], ["Si", 0.166, 0.836, 0.5757], ["Si", 0.9982, 0.0028, 0.575], ["Si", 0.1723, 0.3395, 0.5747], ["Si", 0.3337, 0.6714, 0.5749], ["Si", 0.3322, 0.1643, 0.5759], ["Si", 0.5028, 0.5011, 0.5746], ["Si", 0.6626, 0.8302, 0.5727], ["Si", 0.5027, 0.0013, 0.5752], ["Si", 0.6639, 0.3328, 0.5764], ["Si", 0.8335, 0.6687, 0.5747], ["Si", 0.8385, 0.1708, 0.5741], ["C", 0.1667, 0.6701, 0.5616], ["C", 0.3342, 0.0007, 0.5621], ["C", 0.1679, 0.1684, 0.562], ["C", 0.3375, 0.5056, 0.5615], ["C", 0.4988, 0.8353, 0.5606], ["C", 0.4972, 0.3316, 0.5618], ["C", 0.667, 0.666, 0.5603], ["C", 0.8317, 0.9999, 0.561], ["C", 0.669, 0.1689, 0.5621], ["C", 0.8323, 0.4997, 0.5622], ["C", 0.001, 0.8369, 0.5618], ["C", 0.0043, 0.3373, 0.561], ["Si", 0.1666, 0.6674, 0.5222], ["Si", 0.3333, 0.0, 0.5223], ["Si", 0.1671, 0.167, 0.5223], ["Si", 0.3342, 0.5012, 0.5221], ["Si", 0.4994, 0.8336, 0.5216], ["Si", 0.4992, 0.3327, 0.5223], ["Si", 0.6666, 0.6661, 0.5215], ["Si", 0.8331, 0.9999, 0.5218], ["Si", 0.6671, 0.1672, 0.5224], ["Si", 0.8328, 0.4995, 0.5225], ["Si", 0.0003, 0.834, 0.5222], ["Si", 0.0009, 0.3342, 0.5219], ["C", 0.1667, 0.5, 0.5087], ["C", 0.3333, 0.8333, 0.5087], ["C", 0.1667, 1.0, 0.5087], ["C", 0.3333, 0.3333, 0.5087], ["C", 0.5, 0.6667, 0.5087], ["C", 0.5, 0.1667, 0.5087], ["C", 0.6667, 0.5, 0.5087], ["C", 0.8333, 0.8333, 0.5087], ["C", 0.6667, 1.0, 0.5087], ["C", 0.8333, 0.3333, 0.5087], ["C", 0.0, 0.6667, 0.5087], ["C", 0.0, 0.1667, 0.5087], ["Si", 0.1667, 0.5, 0.469], ["Si", 0.3333, 0.8333, 0.469], ["Si", 0.1667, 1.0, 0.469], ["Si", 0.3333, 0.3333, 0.469], ["Si", 0.5, 0.6667, 0.469], ["Si", 0.5, 0.1667, 0.469], ["Si", 0.6667, 0.5, 0.469], ["Si", 0.8333, 0.8333, 0.469], ["Si", 0.6667, 1.0, 0.469], ["Si", 0.8333, 0.3333, 0.469], ["Si", 0.0, 0.6667, 0.469], ["Si", 0.0, 0.1667, 0.469], ["C", 0.1667, 0.6667, 0.4558], ["C", 0.3333, 0.0, 0.4558], ["C", 0.1667, 0.1667, 0.4558], ["C", 0.3333, 0.5, 0.4558], ["C", 0.5, 0.8333, 0.4558], ["C", 0.5, 0.3333, 0.4558], ["C", 0.6667, 0.6667, 0.4558], ["C", 0.8333, 0.0, 0.4558], ["C", 0.6667, 0.1667, 0.4558], ["C", 0.8333, 0.5, 0.4558], ["C", 0.0, 0.8333, 0.4558], ["C", 0.0, 0.3333, 0.4558], ["Si", 0.1667, 0.6667, 0.4162], ["Si", 0.3333, 0.0, 0.4162], ["Si", 0.1667, 0.1667, 0.4162], ["Si", 0.3333, 0.5, 0.4162], ["Si", 0.5, 0.8333, 0.4162], ["Si", 0.5, 0.3333, 0.4162], ["Si", 0.6667, 0.6667, 0.4162], ["Si", 0.8333, 0.0, 0.4162], ["Si", 0.6667, 0.1667, 0.4162], ["Si", 0.8333, 0.5, 0.4162], ["Si", 0.0, 0.8333, 0.4162], ["Si", 0.0, 0.3333, 0.4162], ["C", 1.0, 0.5, 0.4031], ["C", 0.1667, 0.8333, 0.4031], ["C", 0.0, 0.0, 0.4031], ["C", 0.1667, 0.3333, 0.4031], ["C", 0.3333, 0.6667, 0.4031], ["C", 0.3333, 0.1667, 0.4031], ["C", 0.5, 0.5, 0.4031], ["C", 0.6667, 0.8333, 0.4031], ["C", 0.5, 1.0, 0.4031], ["C", 0.6667, 0.3333, 0.4031], ["C", 0.8333, 0.6667, 0.4031], ["C", 0.8333, 0.1667, 0.4031], ["Si", 1.0, 0.5, 0.3634], ["Si", 0.1667, 0.8333, 0.3634], ["Si", 0.0, 0.0, 0.3634], ["Si", 0.1667, 0.3333, 0.3634], ["Si", 0.3333, 0.6667, 0.3634], ["Si", 0.3333, 0.1667, 0.3634], ["Si", 0.5, 0.5, 0.3634], ["Si", 0.6667, 0.8333, 0.3634], ["Si", 0.5, 1.0, 0.3634], ["Si", 0.6667, 0.3333, 0.3634], ["Si", 0.8333, 0.6667, 0.3634], ["Si", 0.8333, 0.1667, 0.3634], ["C", 0.1667, 0.6667, 0.3502], ["C", 0.3333, 0.0, 0.3502], ["C", 0.1667, 0.1667, 0.3502], ["C", 0.3333, 0.5, 0.3502], ["C", 0.5, 0.8333, 0.3502], ["C", 0.5, 0.3333, 0.3502], ["C", 0.6667, 0.6667, 0.3502], ["C", 0.8333, 0.0, 0.3502], ["C", 0.6667, 0.1667, 0.3502], ["C", 0.8333, 0.5, 0.3502], ["C", 0.0, 0.8333, 0.3502], ["C", 0.0, 0.3333, 0.3502], ["H", 0.1667, 0.6667, 0.3277], ["H", 0.3333, 0.0, 0.3277], ["H", 0.1667, 0.1667, 0.3277], ["H", 0.3333, 0.5, 0.3277], ["H", 0.5, 0.8333, 0.3277], ["H", 0.5, 0.3333, 0.3277], ["H", 0.6667, 0.6667, 0.3277], ["H", 0.8333, 0.0, 0.3277], ["H", 0.6667, 0.1667, 0.3277], ["H", 0.8333, 0.5, 0.3277], ["H", 0.0, 0.8333, 0.3277], ["H", 0.0, 0.3333, 0.3277], ["Si", 0.9969, 0.5023, 0.0003], ["Si", 0.1672, 0.8332, 0.0001], ["Si", 0.0036, 0.0017, 0.9974], ["Si", 0.1653, 0.3353, 0.0009], ["Si", 0.3327, 0.6687, 0.0009], ["Si", 0.3329, 0.1726, 0.9993], ["Si", 0.4974, 0.5001, 0.0022], ["Si", 0.6659, 0.8314, 0.9993], ["Si", 0.4998, 0.0011, 0.0006], ["Si", 0.6665, 0.3342, 0.9991], ["Si", 0.826, 0.6637, 0.9988], ["Si", 0.8334, 0.1684, 0.999], ["C", 0.1657, 0.6674, 0.014], ["C", 0.3324, 0.0041, 0.0129], ["C", 0.1651, 0.167, 0.0133], ["C", 0.3313, 0.5022, 0.0144], ["C", 0.5017, 0.8348, 0.0137], ["C", 0.5004, 0.3335, 0.0136], ["C", 0.6645, 0.6668, 0.014], ["C", 0.8347, 0.0002, 0.0116], ["C", 0.6661, 0.1673, 0.013], ["C", 0.8296, 0.5011, 0.0135], ["C", 0.9979, 0.8319, 0.0115], ["C", 0.9991, 0.3347, 0.0134], ["Si", 0.1663, 0.6666, 0.0529], ["Si", 0.3332, 0.0013, 0.0525], ["Si", 0.166, 0.1661, 0.0525], ["Si", 0.3327, 0.5006, 0.0533], ["Si", 0.5008, 0.8336, 0.0528], ["Si", 0.5003, 0.3329, 0.0528], ["Si", 0.6665, 0.6667, 0.0529], ["Si", 0.8339, 0.0002, 0.0518], ["Si", 0.6667, 0.1669, 0.0524], ["Si", 0.8324, 0.5004, 0.0525], ["Si", 0.9994, 0.833, 0.0519], ["Si", 0.9998, 0.3334, 0.0526], ["C", 0.1667, 0.5, 0.0659], ["C", 0.3333, 0.8333, 0.0659], ["C", 0.1667, 1.0, 0.0659], ["C", 0.3333, 0.3333, 0.0659], ["C", 0.5, 0.6667, 0.0659], ["C", 0.5, 0.1667, 0.0659], ["C", 0.6667, 0.5, 0.0659], ["C", 0.8333, 0.8333, 0.0659], ["C", 0.6667, 1.0, 0.0659], ["C", 0.8333, 0.3333, 0.0659], ["C", 0.0, 0.6667, 0.0659], ["C", 0.0, 0.1667, 0.0659], ["Si", 0.1667, 0.5, 0.1056], ["Si", 0.3333, 0.8333, 0.1056], ["Si", 0.1667, 1.0, 0.1056], ["Si", 0.3333, 0.3333, 0.1056], ["Si", 0.5, 0.6667, 0.1056], ["Si", 0.5, 0.1667, 0.1056], ["Si", 0.6667, 0.5, 0.1056], ["Si", 0.8333, 0.8333, 0.1056], ["Si", 0.6667, 1.0, 0.1056], ["Si", 0.8333, 0.3333, 0.1056], ["Si", 0.0, 0.6667, 0.1056], ["Si", 0.0, 0.1667, 0.1056], ["C", 0.1667, 0.6667, 0.1188], ["C", 0.3333, 0.0, 0.1188], ["C", 0.1667, 0.1667, 0.1188], ["C", 0.3333, 0.5, 0.1188], ["C", 0.5, 0.8333, 0.1188], ["C", 0.5, 0.3333, 0.1188], ["C", 0.6667, 0.6667, 0.1188], ["C", 0.8333, 0.0, 0.1188], ["C", 0.6667, 0.1667, 0.1188], ["C", 0.8333, 0.5, 0.1188], ["C", 0.0, 0.8333, 0.1188], ["C", 0.0, 0.3333, 0.1188], ["Si", 0.1667, 0.6667, 0.1584], ["Si", 0.3333, 0.0, 0.1584], ["Si", 0.1667, 0.1667, 0.1584], ["Si", 0.3333, 0.5, 0.1584], ["Si", 0.5, 0.8333, 0.1584], ["Si", 0.5, 0.3333, 0.1584], ["Si", 0.6667, 0.6667, 0.1584], ["Si", 0.8333, 0.0, 0.1584], ["Si", 0.6667, 0.1667, 0.1584], ["Si", 0.8333, 0.5, 0.1584], ["Si", 0.0, 0.8333, 0.1584], ["Si", 0.0, 0.3333, 0.1584], ["C", 1.0, 0.5, 0.1715], ["C", 0.1667, 0.8333, 0.1715], ["C", 0.0, 0.0, 0.1715], ["C", 0.1667, 0.3333, 0.1715], ["C", 0.3333, 0.6667, 0.1715], ["C", 0.3333, 0.1667, 0.1715], ["C", 0.5, 0.5, 0.1715], ["C", 0.6667, 0.8333, 0.1715], ["C", 0.5, 1.0, 0.1715], ["C", 0.6667, 0.3333, 0.1715], ["C", 0.8333, 0.6667, 0.1715], ["C", 0.8333, 0.1667, 0.1715], ["Si", 1.0, 0.5, 0.2112], ["Si", 0.1667, 0.8333, 0.2112], ["Si", 0.0, 0.0, 0.2112], ["Si", 0.1667, 0.3333, 0.2112], ["Si", 0.3333, 0.6667, 0.2112], ["Si", 0.3333, 0.1667, 0.2112], ["Si", 0.5, 0.5, 0.2112], ["Si", 0.6667, 0.8333, 0.2112], ["Si", 0.5, 1.0, 0.2112], ["Si", 0.6667, 0.3333, 0.2112], ["Si", 0.8333, 0.6667, 0.2112], ["Si", 0.8333, 0.1667, 0.2112], ["C", 0.1667, 0.6667, 0.2244], ["C", 0.3333, 0.0, 0.2244], ["C", 0.1667, 0.1667, 0.2244], ["C", 0.3333, 0.5, 0.2244], ["C", 0.5, 0.8333, 0.2244], ["C", 0.5, 0.3333, 0.2244], ["C", 0.6667, 0.6667, 0.2244], ["C", 0.8333, 0.0, 0.2244], ["C", 0.6667, 0.1667, 0.2244], ["C", 0.8333, 0.5, 0.2244], ["C", 0.0, 0.8333, 0.2244], ["C", 0.0, 0.3333, 0.2244], ["H", 0.1667, 0.6667, 0.2468], ["H", 0.3333, 0.0, 0.2468], ["H", 0.1667, 0.1667, 0.2468], ["H", 0.3333, 0.5, 0.2468], ["H", 0.5, 0.8333, 0.2468], ["H", 0.5, 0.3333, 0.2468], ["H", 0.6667, 0.6667, 0.2468], ["H", 0.8333, 0.0, 0.2468], ["H", 0.6667, 0.1667, 0.2468], ["H", 0.8333, 0.5, 0.2468], ["H", 0.0, 0.8333, 0.2468], ["H", 0.0, 0.3333, 0.2468], ["O", 0.8646, 0.1783, 0.6076], ["Sn", 0.7564, 0.3922, 0.7379], ["O", 0.5526, 0.72, 0.6568], ["O", 0.0081, 0.5059, 0.6087], ["O", 0.1369, 0.9789, 0.9138], ["O", 0.7384, 0.2029, 0.9076], ["O", 0.5615, 0.6573, 0.7632], ["Sn", 0.6131, 0.1125, 0.8718], ["O", 0.0153, 0.6399, 0.6645], ["Sn", 0.5021, 0.3224, 0.6374], ["O", 0.9563, 0.519, 0.7205], ["O", 0.0228, 0.0043, 0.9637], ["Si", 0.943, 0.5877, 0.7859], ["O", 0.9551, 0.792, 0.7123], ["O", 0.9835, 0.5043, 0.9673], ["O", 0.2041, 0.0459, 0.8397], ["O", 0.9659, 0.0634, 0.8328], ["Si", 0.7261, 0.7324, 0.9439], ["O", 0.4498, 0.1374, 0.66], ["Sn", 0.1993, 0.9295, 0.8784], ["O", 0.3323, 0.1526, 0.611], ["O", 0.449, 0.3402, 0.8195], ["O", 0.4867, 0.4857, 0.8754], ["Si", 0.3337, 0.3505, 0.9537], ["O", 0.405, 0.0975, 0.8746], ["Sn", 0.1434, 0.6077, 0.7402], ["O", 0.3361, 0.6907, 0.967], ["O", 0.7088, 0.5354, 0.7175], ["O", 0.6381, 0.8064, 0.6064], ["O", 0.1925, 0.8343, 0.9663], ["O", 0.1453, 0.0659, 0.7258], ["Si", 0.3363, 0.8342, 0.9542], ["O", 0.6638, 0.4954, 0.6568], ["O", 0.0052, 0.7777, 0.8654], ["O", 0.6376, 0.2992, 0.8514], ["O", 0.4608, 0.8743, 0.7752], ["O", 0.382, 0.6373, 0.8988], ["O", 0.3328, 0.6841, 0.6092], ["O", 0.8477, 0.8905, 0.7631], ["O", 0.8068, 0.5804, 0.769], ["O", 0.6482, 0.7701, 0.7145], ["Sn", 0.733, 0.8918, 0.6813], ["Si", 0.9277, 0.1011, 0.6285], ["O", 0.6695, 0.3323, 0.9651], ["O", 0.3492, 0.023, 0.7938], ["O", 0.3395, 0.8398, 0.9213], ["Sn", 0.5163, 0.7909, 0.7427], ["O", 0.7501, 0.6576, 0.8416], ["Si", 0.204, 0.3548, 0.6426], ["O", 0.3276, 0.7146, 0.7223], ["O", 0.3339, 0.2041, 0.9653], ["O", 0.8351, 0.1778, 0.9655], ["O", 0.6459, 0.3212, 0.6099], ["O", 0.1611, 0.8365, 0.6103], ["Si", 0.0741, 0.0203, 0.8172], ["Sn", 0.0168, 0.0718, 0.754], ["O", 0.7048, 0.2844, 0.7017], ["O", 0.9463, 0.2087, 0.759], ["Sn", 0.6779, 0.6664, 0.6333], ["Sn", 0.5974, 0.461, 0.8466], ["O", 0.5026, 0.996, 0.6094], ["Si", 0.9212, 0.7213, 0.8364], ["O", 0.4765, 0.4861, 0.9685], ["O", 0.9951, 0.02, 0.609], ["O", 0.6143, 0.2621, 0.7652], ["O", 0.9075, 0.4211, 0.7766], ["O", 0.3792, 0.052, 0.7221], ["O", 0.1935, 0.3541, 0.6081], ["Si", 0.4558, 0.5386, 0.9042], ["O", 0.0096, 0.3124, 0.8117], ["Sn", 0.7476, 0.7023, 0.7446], ["O", 0.049, 0.2105, 0.65], ["Sn", 0.2618, 0.9812, 0.6423], ["O", 0.7977, 0.6605, 0.965], ["O", 0.9809, 0.847, 0.8126], ["O", 0.5845, 0.9639, 0.6735], ["O", 0.4796, 0.9788, 0.9667], ["O", 0.6676, 0.8141, 0.9653], ["O", 0.3371, 0.3371, 0.6534], ["Si", 0.044, 0.9623, 0.7001], ["O", 0.9985, 0.4232, 0.917], ["O", 0.2049, 0.4949, 0.6553], ["O", 0.3095, 0.8234, 0.6528], ["O", 0.1299, 0.978, 0.6711], ["O", 0.5986, 0.005, 0.7311], ["Sn", 0.503, 0.8505, 0.6356], ["O", 0.6022, 0.6254, 0.9228], ["Sn", 0.4249, 0.1503, 0.829], ["Sn", 0.3515, 0.8298, 0.813], ["O", 0.0991, 0.7014, 0.7724], ["O", 0.7863, 0.9859, 0.6442], ["O", 0.9972, 0.1268, 0.9174], ["O", 0.8319, 0.6796, 0.6081], ["O", 0.1327, 0.1116, 0.7888], ["Sn", 0.8491, 0.615, 0.6846], ["O", 0.2697, 0.787, 0.8714], ["O", 0.9238, 0.0167, 0.6998], ["O", 0.1666, 0.4734, 0.7662], ["O", 0.0925, 0.3054, 0.8638], ["O", 0.1877, 0.342, 0.967], ["Sn", 0.9525, 0.2521, 0.8951], ["O", 0.5229, 0.0283, 0.8326], ["O", 0.8251, 0.1727, 0.8577], ["O", 0.3454, 0.3889, 0.9213], ["O", 0.5537, 0.9125, 0.8851], ["O", 0.8198, 0.7693, 0.6649], ["Si", 0.0142, 0.3486, 0.7789], ["Sn", 0.8335, 0.3378, 0.9433], ["Sn", 0.1463, 0.6256, 0.6382], ["O", 0.9381, 0.5945, 0.8197], ["Si", 0.3904, 0.7909, 0.8927], ["O", 0.5159, 0.498, 0.609], ["Sn", 0.47, 0.0571, 0.7586], ["Si", 0.9751, 0.2158, 0.8395], ["O", 0.8538, 0.8443, 0.924], ["Sn", 0.5386, 0.0898, 0.6964], ["Si", 0.0075, 0.9917, 0.9287]]}, "structure_after_r2scan": {"lattice_angstrom": [[9.228, 5.328, 0.0], [-9.228, 5.328, 0.0], [0.0, 0.0, 47.696]], "sites_fractional": [["Si", 0.0011, 0.5, 0.5751], ["Si", 0.1656, 0.8332, 0.5755], ["Si", 0.9979, 0.0006, 0.5748], ["Si", 0.1719, 0.3365, 0.5747], ["Si", 0.3333, 0.6684, 0.5748], ["Si", 0.3316, 0.1612, 0.5756], ["Si", 0.5019, 0.4981, 0.5744], ["Si", 0.6624, 0.8279, 0.5728], ["Si", 0.5025, 0.9985, 0.5755], ["Si", 0.6638, 0.3303, 0.5764], ["Si", 0.8335, 0.6668, 0.5746], ["Si", 0.8383, 0.1682, 0.5743], ["C", 0.1659, 0.6671, 0.5616], ["C", 0.3338, 0.9976, 0.5621], ["C", 0.167, 0.1656, 0.562], ["C", 0.3363, 0.5025, 0.5616], ["C", 0.4983, 0.8326, 0.5607], ["C", 0.4965, 0.3287, 0.5618], ["C", 0.6661, 0.6634, 0.5603], ["C", 0.8307, 0.9971, 0.561], ["C", 0.6684, 0.166, 0.5623], ["C", 0.8315, 0.4972, 0.5622], ["C", 0.0004, 0.8344, 0.5618], ["C", 0.0033, 0.3343, 0.5612], ["Si", 0.1668, 0.6673, 0.5222], ["Si", 0.3336, 0.9998, 0.5223], ["Si", 0.1673, 0.1668, 0.5223], ["Si", 0.3344, 0.5011, 0.5221], ["Si", 0.4996, 0.8336, 0.5217], ["Si", 0.4994, 0.3325, 0.5222], ["Si", 0.6668, 0.6661, 0.5215], ["Si", 0.8331, 0.9997, 0.5218], ["Si", 0.6673, 0.167, 0.5225], ["Si", 0.833, 0.4994, 0.5225], ["Si", 0.0005, 0.8339, 0.5222], ["Si", 0.001, 0.3341, 0.522], ["C", 0.1667, 0.5, 0.5087], ["C", 0.3333, 0.8333, 0.5087], ["C", 0.1667, 1.0, 0.5087], ["C", 0.3333, 0.3333, 0.5087], ["C", 0.5, 0.6667, 0.5087], ["C", 0.5, 0.1667, 0.5087], ["C", 0.6667, 0.5, 0.5087], ["C", 0.8333, 0.8333, 0.5087], ["C", 0.6667, 1.0, 0.5087], ["C", 0.8333, 0.3333, 0.5087], ["C", 0.0, 0.6667, 0.5087], ["C", 0.0, 0.1667, 0.5087], ["Si", 0.1667, 0.5, 0.469], ["Si", 0.3333, 0.8333, 0.469], ["Si", 0.1667, 1.0, 0.469], ["Si", 0.3333, 0.3333, 0.469], ["Si", 0.5, 0.6667, 0.469], ["Si", 0.5, 0.1667, 0.469], ["Si", 0.6667, 0.5, 0.469], ["Si", 0.8333, 0.8333, 0.469], ["Si", 0.6667, 1.0, 0.469], ["Si", 0.8333, 0.3333, 0.469], ["Si", 0.0, 0.6667, 0.469], ["Si", 0.0, 0.1667, 0.469], ["C", 0.1667, 0.6667, 0.4558], ["C", 0.3333, 0.0, 0.4558], ["C", 0.1667, 0.1667, 0.4558], ["C", 0.3333, 0.5, 0.4558], ["C", 0.5, 0.8333, 0.4558], ["C", 0.5, 0.3333, 0.4558], ["C", 0.6667, 0.6667, 0.4558], ["C", 0.8333, 0.0, 0.4558], ["C", 0.6667, 0.1667, 0.4558], ["C", 0.8333, 0.5, 0.4558], ["C", 0.0, 0.8333, 0.4558], ["C", 0.0, 0.3333, 0.4558], ["Si", 0.1667, 0.6667, 0.4162], ["Si", 0.3333, 0.0, 0.4162], ["Si", 0.1667, 0.1667, 0.4162], ["Si", 0.3333, 0.5, 0.4162], ["Si", 0.5, 0.8333, 0.4162], ["Si", 0.5, 0.3333, 0.4162], ["Si", 0.6667, 0.6667, 0.4162], ["Si", 0.8333, 0.0, 0.4162], ["Si", 0.6667, 0.1667, 0.4162], ["Si", 0.8333, 0.5, 0.4162], ["Si", 0.0, 0.8333, 0.4162], ["Si", 0.0, 0.3333, 0.4162], ["C", 1.0, 0.5, 0.4031], ["C", 0.1667, 0.8333, 0.4031], ["C", 0.0, 0.0, 0.4031], ["C", 0.1667, 0.3333, 0.4031], ["C", 0.3333, 0.6667, 0.4031], ["C", 0.3333, 0.1667, 0.4031], ["C", 0.5, 0.5, 0.4031], ["C", 0.6667, 0.8333, 0.4031], ["C", 0.5, 1.0, 0.4031], ["C", 0.6667, 0.3333, 0.4031], ["C", 0.8333, 0.6667, 0.4031], ["C", 0.8333, 0.1667, 0.4031], ["Si", 1.0, 0.5, 0.3634], ["Si", 0.1667, 0.8333, 0.3634], ["Si", 0.0, 0.0, 0.3634], ["Si", 0.1667, 0.3333, 0.3634], ["Si", 0.3333, 0.6667, 0.3634], ["Si", 0.3333, 0.1667, 0.3634], ["Si", 0.5, 0.5, 0.3634], ["Si", 0.6667, 0.8333, 0.3634], ["Si", 0.5, 1.0, 0.3634], ["Si", 0.6667, 0.3333, 0.3634], ["Si", 0.8333, 0.6667, 0.3634], ["Si", 0.8333, 0.1667, 0.3634], ["C", 0.1667, 0.6667, 0.3502], ["C", 0.3333, 0.0, 0.3502], ["C", 0.1667, 0.1667, 0.3502], ["C", 0.3333, 0.5, 0.3502], ["C", 0.5, 0.8333, 0.3502], ["C", 0.5, 0.3333, 0.3502], ["C", 0.6667, 0.6667, 0.3502], ["C", 0.8333, 0.0, 0.3502], ["C", 0.6667, 0.1667, 0.3502], ["C", 0.8333, 0.5, 0.3502], ["C", 0.0, 0.8333, 0.3502], ["C", 0.0, 0.3333, 0.3502], ["H", 0.1667, 0.6667, 0.3277], ["H", 0.3333, 0.0, 0.3277], ["H", 0.1667, 0.1667, 0.3277], ["H", 0.3333, 0.5, 0.3277], ["H", 0.5, 0.8333, 0.3277], ["H", 0.5, 0.3333, 0.3277], ["H", 0.6667, 0.6667, 0.3277], ["H", 0.8333, 0.0, 0.3277], ["H", 0.6667, 0.1667, 0.3277], ["H", 0.8333, 0.5, 0.3277], ["H", 0.0, 0.8333, 0.3277], ["H", 0.0, 0.3333, 0.3277], ["Si", 0.999, 0.5031, 0.0004], ["Si", 0.1676, 0.8334, 0.9999], ["Si", 0.005, 0.0019, 0.9976], ["Si", 0.1668, 0.3356, 0.0006], ["Si", 0.3332, 0.6686, 0.0006], ["Si", 0.3342, 0.1723, 0.9993], ["Si", 0.4985, 0.5003, 0.002], ["Si", 0.6671, 0.8315, 0.9991], ["Si", 0.4996, 0.0001, 0.9998], ["Si", 0.668, 0.3347, 0.9987], ["Si", 0.828, 0.6648, 0.9989], ["Si", 0.8349, 0.1685, 0.9988], ["C", 0.1662, 0.6675, 0.0139], ["C", 0.3328, 0.0035, 0.0126], ["C", 0.1657, 0.1668, 0.0132], ["C", 0.3318, 0.5022, 0.0141], ["C", 0.5022, 0.8343, 0.0132], ["C", 0.5014, 0.3334, 0.0134], ["C", 0.665, 0.6664, 0.0138], ["C", 0.8352, 0.9997, 0.0114], ["C", 0.6659, 0.1661, 0.0125], ["C", 0.8303, 0.5011, 0.0133], ["C", 0.9985, 0.8318, 0.0116], ["C", 0.9999, 0.3342, 0.0132], ["Si", 0.1667, 0.6668, 0.0529], ["Si", 0.3336, 0.0015, 0.0523], ["Si", 0.1664, 0.1664, 0.0524], ["Si", 0.333, 0.501, 0.0531], ["Si", 0.5012, 0.8338, 0.0525], ["Si", 0.501, 0.3332, 0.0527], ["Si", 0.6668, 0.6669, 0.0528], ["Si", 0.8342, 0.0004, 0.0517], ["Si", 0.6666, 0.1667, 0.0522], ["Si", 0.8328, 0.5006, 0.0525], ["Si", 0.9999, 0.8331, 0.0519], ["Si", 0.0005, 0.3337, 0.0525], ["C", 0.1667, 0.5, 0.0659], ["C", 0.3333, 0.8333, 0.0659], ["C", 0.1667, 1.0, 0.0659], ["C", 0.3333, 0.3333, 0.0659], ["C", 0.5, 0.6667, 0.0659], ["C", 0.5, 0.1667, 0.0659], ["C", 0.6667, 0.5, 0.0659], ["C", 0.8333, 0.8333, 0.0659], ["C", 0.6667, 1.0, 0.0659], ["C", 0.8333, 0.3333, 0.0659], ["C", 0.0, 0.6667, 0.0659], ["C", 0.0, 0.1667, 0.0659], ["Si", 0.1667, 0.5, 0.1056], ["Si", 0.3333, 0.8333, 0.1056], ["Si", 0.1667, 1.0, 0.1056], ["Si", 0.3333, 0.3333, 0.1056], ["Si", 0.5, 0.6667, 0.1056], ["Si", 0.5, 0.1667, 0.1056], ["Si", 0.6667, 0.5, 0.1056], ["Si", 0.8333, 0.8333, 0.1056], ["Si", 0.6667, 1.0, 0.1056], ["Si", 0.8333, 0.3333, 0.1056], ["Si", 0.0, 0.6667, 0.1056], ["Si", 0.0, 0.1667, 0.1056], ["C", 0.1667, 0.6667, 0.1188], ["C", 0.3333, 0.0, 0.1188], ["C", 0.1667, 0.1667, 0.1188], ["C", 0.3333, 0.5, 0.1188], ["C", 0.5, 0.8333, 0.1188], ["C", 0.5, 0.3333, 0.1188], ["C", 0.6667, 0.6667, 0.1188], ["C", 0.8333, 0.0, 0.1188], ["C", 0.6667, 0.1667, 0.1188], ["C", 0.8333, 0.5, 0.1188], ["C", 0.0, 0.8333, 0.1188], ["C", 0.0, 0.3333, 0.1188], ["Si", 0.1667, 0.6667, 0.1584], ["Si", 0.3333, 0.0, 0.1584], ["Si", 0.1667, 0.1667, 0.1584], ["Si", 0.3333, 0.5, 0.1584], ["Si", 0.5, 0.8333, 0.1584], ["Si", 0.5, 0.3333, 0.1584], ["Si", 0.6667, 0.6667, 0.1584], ["Si", 0.8333, 0.0, 0.1584], ["Si", 0.6667, 0.1667, 0.1584], ["Si", 0.8333, 0.5, 0.1584], ["Si", 0.0, 0.8333, 0.1584], ["Si", 0.0, 0.3333, 0.1584], ["C", 1.0, 0.5, 0.1715], ["C", 0.1667, 0.8333, 0.1715], ["C", 0.0, 0.0, 0.1715], ["C", 0.1667, 0.3333, 0.1715], ["C", 0.3333, 0.6667, 0.1715], ["C", 0.3333, 0.1667, 0.1715], ["C", 0.5, 0.5, 0.1715], ["C", 0.6667, 0.8333, 0.1715], ["C", 0.5, 1.0, 0.1715], ["C", 0.6667, 0.3333, 0.1715], ["C", 0.8333, 0.6667, 0.1715], ["C", 0.8333, 0.1667, 0.1715], ["Si", 1.0, 0.5, 0.2112], ["Si", 0.1667, 0.8333, 0.2112], ["Si", 0.0, 0.0, 0.2112], ["Si", 0.1667, 0.3333, 0.2112], ["Si", 0.3333, 0.6667, 0.2112], ["Si", 0.3333, 0.1667, 0.2112], ["Si", 0.5, 0.5, 0.2112], ["Si", 0.6667, 0.8333, 0.2112], ["Si", 0.5, 1.0, 0.2112], ["Si", 0.6667, 0.3333, 0.2112], ["Si", 0.8333, 0.6667, 0.2112], ["Si", 0.8333, 0.1667, 0.2112], ["C", 0.1667, 0.6667, 0.2244], ["C", 0.3333, 0.0, 0.2244], ["C", 0.1667, 0.1667, 0.2244], ["C", 0.3333, 0.5, 0.2244], ["C", 0.5, 0.8333, 0.2244], ["C", 0.5, 0.3333, 0.2244], ["C", 0.6667, 0.6667, 0.2244], ["C", 0.8333, 0.0, 0.2244], ["C", 0.6667, 0.1667, 0.2244], ["C", 0.8333, 0.5, 0.2244], ["C", 0.0, 0.8333, 0.2244], ["C", 0.0, 0.3333, 0.2244], ["H", 0.1667, 0.6667, 0.2468], ["H", 0.3333, 0.0, 0.2468], ["H", 0.1667, 0.1667, 0.2468], ["H", 0.3333, 0.5, 0.2468], ["H", 0.5, 0.8333, 0.2468], ["H", 0.5, 0.3333, 0.2468], ["H", 0.6667, 0.6667, 0.2468], ["H", 0.8333, 0.0, 0.2468], ["H", 0.6667, 0.1667, 0.2468], ["H", 0.8333, 0.5, 0.2468], ["H", 0.0, 0.8333, 0.2468], ["H", 0.0, 0.3333, 0.2468], ["O", 0.8628, 0.1718, 0.6078], ["Sn", 0.7694, 0.3777, 0.7377], ["O", 0.55, 0.7113, 0.6568], ["O", 0.0073, 0.5013, 0.6087], ["O", 0.1399, 0.9722, 0.9138], ["O", 0.747, 0.2015, 0.9087], ["O", 0.5748, 0.6388, 0.763], ["Sn", 0.6245, 0.1069, 0.8739], ["O", 0.0084, 0.6157, 0.6651], ["Sn", 0.4997, 0.3141, 0.6371], ["O", 0.9701, 0.4926, 0.7217], ["O", 0.0251, 0.0017, 0.9639], ["Si", 0.9527, 0.5705, 0.7865], ["O", 0.9523, 0.7778, 0.7117], ["O", 0.9878, 0.5054, 0.9672], ["O", 0.2142, 0.0328, 0.8403], ["O", 0.9785, 0.0527, 0.8348], ["Si", 0.7302, 0.7336, 0.9439], ["O", 0.4488, 0.1291, 0.6604], ["Sn", 0.2066, 0.9211, 0.8795], ["O", 0.3318, 0.1474, 0.6109], ["O", 0.4598, 0.3295, 0.8202], ["O", 0.4922, 0.4877, 0.8747], ["Si", 0.3362, 0.3487, 0.9537], ["O", 0.4138, 0.0877, 0.8755], ["Sn", 0.1537, 0.5851, 0.7418], ["O", 0.3335, 0.689, 0.9664], ["O", 0.7183, 0.5183, 0.7172], ["O", 0.6358, 0.8014, 0.6064], ["O", 0.1903, 0.8329, 0.9659], ["O", 0.1465, 0.0515, 0.7253], ["Si", 0.3322, 0.8312, 0.9535], ["O", 0.6596, 0.4871, 0.6565], ["O", 0.0164, 0.7636, 0.866], ["O", 0.6466, 0.2918, 0.8533], ["O", 0.4766, 0.8577, 0.7772], ["O", 0.3843, 0.6313, 0.8995], ["O", 0.3316, 0.6789, 0.6093], ["O", 0.8552, 0.8748, 0.7631], ["O", 0.8217, 0.5666, 0.7682], ["O", 0.6547, 0.754, 0.7141], ["Sn", 0.7317, 0.8824, 0.6814], ["Si", 0.9259, 0.0945, 0.6287], ["O", 0.6733, 0.3338, 0.9645], ["O", 0.3657, 0.0099, 0.7954], ["O", 0.3307, 0.8316, 0.9201], ["Sn", 0.5269, 0.7718, 0.7434], ["O", 0.7598, 0.6446, 0.8421], ["Si", 0.2028, 0.3471, 0.6426], ["O", 0.3372, 0.6972, 0.7241], ["O", 0.336, 0.2027, 0.9651], ["O", 0.8386, 0.1779, 0.9652], ["O", 0.6437, 0.3152, 0.6098], ["O", 0.16, 0.8312, 0.6101], ["Si", 0.0824, 0.0071, 0.8184], ["Sn", 0.0253, 0.0563, 0.7551], ["O", 0.7071, 0.2663, 0.7019], ["O", 0.9505, 0.1894, 0.7602], ["Sn", 0.674, 0.6595, 0.6327], ["Sn", 0.6038, 0.4516, 0.848], ["O", 0.5002, 0.9896, 0.6097], ["Si", 0.9308, 0.7073, 0.837], ["O", 0.4775, 0.4856, 0.9683], ["O", 0.993, 0.0144, 0.6089], ["O", 0.6279, 0.2459, 0.7651], ["O", 0.9165, 0.4037, 0.778], ["O", 0.3833, 0.0369, 0.7242], ["O", 0.1927, 0.3478, 0.6081], ["Si", 0.4617, 0.5351, 0.9044], ["O", 0.0174, 0.2952, 0.8129], ["Sn", 0.7614, 0.6887, 0.7436], ["O", 0.048, 0.2033, 0.65], ["Sn", 0.263, 0.9746, 0.6416], ["O", 0.8018, 0.6627, 0.9649], ["O", 0.989, 0.8344, 0.8136], ["O", 0.5815, 0.953, 0.6736], ["O", 0.4762, 0.9756, 0.9658], ["O", 0.6685, 0.8131, 0.9649], ["O", 0.3354, 0.3282, 0.6533], ["Si", 0.0424, 0.9497, 0.6997], ["O", 0.0036, 0.4262, 0.9167], ["O", 0.2052, 0.4881, 0.6552], ["O", 0.3067, 0.8151, 0.653], ["O", 0.1282, 0.9621, 0.6708], ["O", 0.6011, 0.9839, 0.7315], ["Sn", 0.5007, 0.8423, 0.6355], ["O", 0.6092, 0.6234, 0.9224], ["Sn", 0.4353, 0.141, 0.8308], ["Sn", 0.3782, 0.8317, 0.8151], ["O", 0.112, 0.6823, 0.7738], ["O", 0.7855, 0.9786, 0.6446], ["O", 0.0131, 0.1304, 0.9178], ["O", 0.8297, 0.6751, 0.6081], ["O", 0.1421, 0.0956, 0.7897], ["Sn", 0.8431, 0.6049, 0.6827], ["O", 0.2865, 0.7858, 0.8691], ["O", 0.924, 0.0054, 0.6993], ["O", 0.1755, 0.4501, 0.7675], ["O", 0.1021, 0.3007, 0.8649], ["O", 0.1901, 0.3413, 0.9665], ["Sn", 0.9634, 0.2534, 0.8963], ["O", 0.5405, 0.0224, 0.8339], ["O", 0.8341, 0.1619, 0.8592], ["O", 0.3516, 0.3846, 0.9209], ["O", 0.5621, 0.9073, 0.8875], ["O", 0.8185, 0.7613, 0.6639], ["Si", 0.0208, 0.3294, 0.7802], ["Sn", 0.8399, 0.34, 0.9438], ["Sn", 0.1454, 0.6172, 0.6382], ["O", 0.9462, 0.5808, 0.8202], ["Si", 0.3967, 0.7856, 0.8931], ["O", 0.5136, 0.4921, 0.6089], ["Sn", 0.4846, 0.0411, 0.7594], ["Si", 0.9844, 0.2039, 0.8413], ["O", 0.8566, 0.8469, 0.9237], ["Sn", 0.536, 0.0772, 0.6966], ["Si", 0.013, 0.9897, 0.9292]]}, "definitions": "The barrier for holes is the channel's valence edge less the insulator's, and that for electrons is the insulator's conduction edge less the channel's. By our own rule, the glass's valence edge passes over one filled level for every 20 anions, which in oxides usually puts it 0.2 to 0.7 eV under the highest, and with nitrogen can put it further. Its conduction edge passes over up to as many empty levels that are spread over fewer than ten atoms.", "notes_on_the_results": {"why_null": "Most of this design's stacks have no gap, so charge can cross their interfaces and pin the line-up. The mean barriers are left null, as are those of each stack with no gap."}, "run_times": ["r²SCAN and HSE06 on the channel's crystal (8 atoms): 8 s on 16 vCPUs (Intel Xeon).", "melt, quench and vibrations of the glass with PET-MAD, 6 runs (111 atoms): 2,092 to 2,720 s each on 4 vCPUs (AMD EPYC).", "r²SCAN relaxation of the glass in the DFT code, 6 runs (111 atoms): 182 to 500 s each on 16 vCPUs (AMD EPYC, Intel Xeon).", "levels of the glass in the DFT code, once with HSE06 and twice with dielectric-dependent PBE0, 6 runs (111 atoms): 338 to 710 s each on 16 vCPUs (AMD EPYC, Intel Xeon).", "melt and quench of the insulator on the channel with PET-MAD, 10 runs (285 atoms): 977 to 1,738 s each on 16 vCPUs (AMD EPYC, Intel Xeon).", "r²SCAN relaxation of the stack in the DFT code, 10 runs (381 atoms): 234 to 699 s each on 16 vCPUs (Intel Xeon)."]}